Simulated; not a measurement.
{"material": "amorphous SrO on Ga₂AsSb", "family": "amorphous insulators on silicon, germanium and other cubic channels", "design": {"channel": "Ga2AsSb", "host": "Sr", "guest": null, "share": 0.4, "nitrogen": 0}, "what": "band alignment of amorphous SrO and Ga₂AsSb(001), as the mean of 10 stacks", "method": "A stack is periodic, with two abrupt interfaces on Ga₂AsSb(001), and has no native oxide, interlayer or hydrogen. No fixed charge is added. Both of the channel's faces end in Ga. The insulator has just enough extra anions to take the electrons of the faces' cut bonds. The channel is an unstrained, ordered cell of eight atoms, and not a random alloy. The insulator was melted and quenched between the faces by the learned potential PET-MAD, with every mass set to 25 u, under restraints that keep the channel whole, its back bonds free of anions, the anions apart and the film unpolarised. Then r²SCAN relaxed it for up to about eight steps at one k-point, with the channel's inner planes held, and lined up the two sides by the potentials at their atoms. The insulator's edges are medians over 5 cells of the glass alone, which PET-MAD quenched and r²SCAN relaxed. They are from PBE0 with 1/ε∞ of exact exchange, in one snapshot of PET-MAD's zero-point and 300 K vibrations. The channel's edges are HSE06's at r²SCAN's lattice, with the valence edge raised as spin–orbit coupling raises r²SCAN's. The code is our DFT code, but for the channel's lattice and spin–orbit shift and the glass's ε∞, which are VASP's. VASP is version 6.6.1, in our patched build r9 for the channel, and our patched build r10 for the permittivity. Stacks and cells of the glass are tested by their structures, with limits of our own, and those that fail are left out of the means. A stack fails if no chain of bonds leads through its insulator, if it holds a molecule of N₂, or if it partly crystallised. A cell of the glass fails for either of the last two reasons, and also counts as partly crystallised if neighbouring cations' bond-order vectors q₆ overlap by over 0.5 on average. One with a bond between two anions is also run in r²SCAN on 2×2×2 k-points, and fails unless it has a gap of at least 0.5 eV there. Any that fail several tests are counted under only one. The method's own check against measurements was made without these tests. PET-MAD gives forces in two ways, as the gradient of its energy and by a quicker direct prediction, which needn't agree with it. The glass alone was quenched with the gradient. The stacks, and the glasses in the method's own check against measurements, were quenched with the direct forces. On average, the middles of the stacks' films are 89% as dense as the glass. The optical permittivity is from r²SCAN in VASP.", "check_against_measurements": {"summary": "This method failed its check, against internal photoemission from one group on 12 channels and photoemission from seven groups on silicon. Between channels, a change in the insulator's conduction edge over the channel's valence edge was 0.68 eV off (root mean square), where 0.5 was allowed and predicting no change gives 0.70. A change of insulator was 0.69 eV off for electrons, against 0.64, and 0.87 for holes, against 0.92. Without silica, both were about twice as far off as predicting no change. Against internal photoemission, the conduction edges of insulators other than silica lay 0.5 eV too low on silicon, on average, and 0.5 eV too high on germanium. Barriers for holes were 0.7 eV too high on average, and Al₂O₃'s and HfO₂'s on silicon 0.9 to 2.3 eV too high. Nine of the alloy channels weren't compared, SiGe among them. The channel's gap, which the barrier for electrons subtracts, is unchecked, as are the density, the permittivity and the bonds.", "properties": {}}, "caveats": ["The potential feels no long-range field, and it sets where the ions near the interface end up, and so the interface's dipole. Melting eight pairs again in r²SCAN moved their mean barriers by up to 0.7 eV, and the standard errors leave that out.", "A stack has a gap if r²SCAN gives it over 0.3 eV at its one k-point. The others are averaged in, and the mean is unsound if they are the majority.", "By our own rule, a cell is partly crystallised if its cations' strongest Bragg peak is over half a perfect crystal's. Glassy ones have 0.15 to 0.4 of it, and some lie between.", "The hybrid's gaps of these glasses can miss those of real films by about 2 eV either way. Silica's is 9.9 eV against a measured 8.9 (Afanas'ev and Stesmans, 2000)."], "percent_of_stacks_with_a_gap": 100.0, "channel_gap_ev": 0.405, "values": {"electron_barrier_ev": 1.618, "hole_barrier_ev": 2.157, "insulator_gap_ev": 4.18, "density_g_cm3": 4.264, "optical_permittivity": 3.365}, "standard_errors_of_sampling": {"electron_barrier_ev": 0.141, "hole_barrier_ev": 0.103, "insulator_gap_ev": 0.145, "density_g_cm3": 0.027, "optical_permittivity": 0.013}, "standard_deviation_between_stacks_ev": 0.28, "with_the_glass_edges_from": {"r2scan": {"electron_barrier_ev": 1.02, "hole_barrier_ev": 0.887}, "hse06": {"electron_barrier_ev": 1.228, "hole_barrier_ev": 1.594}, "dielectric_dependent_pbe0_at_rest": {"electron_barrier_ev": 1.662, "hole_barrier_ev": 2.271}}, "tests_of_the_structures": {"stacks": {"calculated": 10, "passed": 10}, "cells_of_the_glass": {"calculated": 6, "passed": 5, "partly_crystallised": 1}}, "definitions": "The barrier for holes is the channel's valence edge less the insulator's, and that for electrons is the insulator's conduction edge less the channel's. By our own rule, the glass's valence edge passes over one filled level for every 20 anions, which in oxides usually puts it 0.2 to 0.7 eV under the highest, and with nitrogen can put it further. Its conduction edge passes over up to as many empty levels that are spread over fewer than ten atoms.", "run_times": ["r²SCAN and HSE06 on the channel's crystal in our DFT code (8 atoms): 91 s on 16 vCPUs (AMD EPYC).", "melt and quench of the insulator on the channel with PET-MAD, 10 runs (238 atoms): 481 to 1,555 s each on 16 vCPUs (AMD EPYC, Intel Xeon).", "r²SCAN relaxation of the stack in our DFT code, 10 runs (238 atoms): 378 to 1,192 s each on 16 vCPUs (AMD EPYC, Intel Xeon).", "melt, quench and vibrations of the glass with PET-MAD, on its energy's gradient, 6 runs (100 atoms): 2,763 to 3,463 s each on 4 vCPUs (AMD EPYC).", "r²SCAN relaxation of the glass in our DFT code, 6 runs (100 atoms): 162 to 831 s each on 16 vCPUs (AMD EPYC, Intel Xeon).", "levels of the glass in our DFT code, once with HSE06 and twice with dielectric-dependent PBE0, 6 runs (100 atoms): 266 to 469 s each on 16 vCPUs (AMD EPYC, Intel Xeon)."]}